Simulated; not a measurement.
{"material": "amorphous Hf₅₂Si₄₈ oxide", "family": "amorphous high-κ oxides", "design": {"base": "Hf", "second": "Si", "second_percent": 48, "third": null, "third_percent": 0, "fourth": null, "fourth_percent": 0, "nitrogen": 0}, "nominal_atomic_percent": {"Hf": 17.33, "O": 66.67, "Si": 16.0}, "method": "The learned potential PET-MAD-S 1.6 cooled 6 melts of about 100 atoms (starting temperature 4200 to 4500 K) at 92 to 99 K/ps, with its pressure corrected to DFT's, to 45% of their starting temperature, and then to 300 K in a few ps. r²SCAN+rVV10 then relaxed each glass's atoms and volume at 0 K. Springs kept the hot anions from pairing. So fast a quench leaves more disorder than a real glass has, and the composition may really crystallise or unmix. VASP then calculated the cells in r²SCAN+rVV10 at one k-point, without spin. A cell counts as relaxed if no force is over 0.15 eV/Å. A learned potential proposes how the ions follow a strain or a field, and directions in which it slides are pinned. That can leave one cell's modulus a fifth too high. The moduli are Voigt's averages, an upper bound. Neighbours are counted within 1.32 times the cation's usual distance to its three nearest anions, and their means are over the cations. The mean bond length averages each kind of bond's median. The formation energy is from the elements' crystals and molecules, whose runs had their own cutoff and k-meshes, with no correction. The electrons' responses are plain r²SCAN's. The spectrum is of independent electrons on a finer mesh, with the empty bands raised by HSE06's shift. Tauc's line is fitted where α is 30,000 to 200,000 per cm, and no gap is given where it ends well below the cells' lowest transitions. The index is at 633 nm, from ε∞ in a finite field, with that spectrum's dispersion.", "check_against_measurements": {"summary": "Against measurements on dense films and bulk glasses of oxides and oxynitrides, this method's mean error, and its root-mean-square error in a change, were: density 1% low and 5% (45 cases); Young's modulus 18% low and 21% (29 cases); index 1% high and 3% (34 cases); dielectric constant κ 3% low and 37% (76 cases); Tauc gap 13% low and 23% (31 cases, and 1 with no value). Over amorphous materials of all sorts, they were 1% high and 2% for 50 bond lengths, and 1% high and 13% for 53 coordination numbers. No formation energy or thermal conductivity was compared.", "properties": {"density": {"bar": "met", "least_change_taken_as_resolved": "12%"}, "Young's modulus": {"bar": "missed, with an error in a change of 21% (23% among films), against a bar of 11% and 64% for predicting no change", "least_change_taken_as_resolved": "26%"}, "refractive index": {"bar": "missed, with an error in a change of 4.1% among films, against a bar of 3.5% and 19% for predicting no change", "least_change_taken_as_resolved": "7%"}, "dielectric constant κ": {"bar": "missed, with an error in a change of 37% (45% among films), against a bar of 15% and 90% for predicting no change", "least_change_taken_as_resolved": "57%"}, "Tauc gap": {"bar": "missed, with an error in a change of 23%, against a bar of 9% and 39% for predicting no change", "least_change_taken_as_resolved": "26%"}, "mean bond length": {"bar": "missed, with an error in a change of 2.7% among films, against a bar of 2% and 22% for predicting no change", "least_change_taken_as_resolved": "4%"}, "mean coordination number": {"bar": "missed, with an error in a change of 13% (15% among films), against a bar of 10% and 69% for predicting no change", "least_change_taken_as_resolved": "17%"}}}, "density_g_per_cm3": {"mean": 5.712, "standard_error": 0.088, "cells": 6}, "youngs_modulus_gpa": {"mean": 94.178, "standard_error": 6.096, "cells": 6}, "refractive_index": {"mean": 1.769, "standard_error": 0.012, "cells": 4}, "static_dielectric_constant": {"mean": 9.255, "standard_error": 0.141, "cells": 4}, "tauc_gap_ev": {"mean": 5.894, "standard_error": 0.102, "cells": 4}, "mean_coordination": {"mean": 5.07, "standard_error": 0.057, "cells": 6}, "mean_bond_length_angstrom": {"mean": 1.912, "standard_error": 0.008, "cells": 6}, "formation_energy_ev_per_atom": {"mean": -3.306, "standard_error": 0.008, "cells": 6}, "reuss_lower_bound_on_youngs_modulus_gpa": 83.908, "neighbours": {"Hf": {"O": {"number": 6.038, "median_distance_angstrom": 2.087}}, "O": {"Hf": {"number": 1.57, "median_distance_angstrom": 2.087}, "Si": {"number": 0.965, "median_distance_angstrom": 1.629}}, "Si": {"O": {"number": 4.021, "median_distance_angstrom": 1.629}}}, "spectrum": {"note": "Near and below the gap it includes the defect states that so fast a quench leaves.", "photon_energy_ev": [4.9, 5.4, 5.9, 6.4, 6.9, 7.4, 7.9, 8.4, 8.9], "epsilon_2": [0.0, 0.0, 0.023, 0.224, 0.704, 1.652, 2.505, 3.06, 3.122]}, "notes_on_the_results": {"remarks": ["HSE06's highest filled and lowest empty levels at Γ, which may be a defect's, lie 5.98, 5.63, 5.77, 5.39 eV apart in the cells. It puts the six levels on each side of the gap 1.15 eV further apart, on average, than r²SCAN does.", "Tauc's line is fitted to the cells' mean r²SCAN spectrum of independent electrons, raised by that much, where α is 30,000 to 200,000 cm⁻¹. α first reaches 10,000 cm⁻¹ at 6.15 eV and 100,000 cm⁻¹ at 6.90 eV.", "The cells' own indices are 1.803, 1.767, 1.762, 1.744, and those cells' mean density is 5.630 g/cm³."]}, "run_times": ["melt and quench on the learned potential PET-MAD-S 1.6 (with VASP's single points, to correct its pressure), 4 runs (99 atoms): 6,140 to 6,801 s each on 4 vCPUs (AMD EPYC, Intel Xeon).", "r²SCAN+rVV10 relaxation in VASP, 6 runs (99 to 102 atoms): 337 to 802 s each on 16 vCPUs (AMD EPYC, Intel Xeon).", "r²SCAN response to a field in VASP, 4 runs (99 to 102 atoms): 1,371 to 2,263 s each on 16 vCPUs (AMD EPYC, Intel Xeon).", "r²SCAN+rVV10 force constants in VASP, 4 runs (99 to 102 atoms): 506 to 2,934 s each on 16 vCPUs (AMD EPYC, Intel Xeon).", "r²SCAN+rVV10 elastic constants in VASP, 6 runs (99 to 102 atoms): 778 to 1,465 s each on 16 vCPUs (AMD EPYC, Intel Xeon).", "HSE06 levels in VASP, 4 runs (99 to 102 atoms): 121 to 288 s each on 16 vCPUs (AMD EPYC, Intel Xeon).", "r²SCAN optical spectrum in VASP, 4 runs (99 to 102 atoms): 533 to 899 s each on 16 vCPUs (AMD EPYC, Intel Xeon).", "r²SCAN response to a field in VASP (again, by damped steps, as the Born charges had missed their sum rule) (99 atoms): 1,471 s on 16 vCPUs (Intel Xeon).", "melt and quench on the learned potential PET-MAD-S 1.6, 2 runs (102 atoms): 4,410 to 4,995 s each on 4 vCPUs (AMD EPYC, Intel Xeon)."]}